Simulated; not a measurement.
{"defect": "Ga in place of Hf", "place": "6.0 Å into the amorphous HfO₂ from interface 2, amorphous InGaZn₄O₇ over amorphous HfO₂", "stack": "amorphous HfO₂ on amorphous InGaZn₄O₇", "series": ["Ga on the Hf site of amorphous HfO₂ in a stack of amorphous HfO₂ on amorphous InGaZn₄O₇, by its depth at interface 2, amorphous InGaZn₄O₇ over amorphous HfO₂"], "model": "The clean cell has 263 atoms and is 11.0 × 11.0 Å in the plane. It repeats 14 Å of amorphous InGaZn₄O₇ and 12 Å of amorphous HfO₂, with no vacuum. The periodic stack has 14 Å of amorphous InGaZn₄O₇ and 12 Å of amorphous HfO₂, with two abrupt interfaces and no hydrogen. Both glasses were melted and quenched together, with walls to keep their cations from mixing, on the learned potential NEP89, and then annealed on the learned potential PET-MAD, while a restraint kept the layers from polarising along the normal. This one was chosen from 10 that r²SCAN relaxed, by their energies, gaps, built-in fields and odd coordinations. r²SCAN aged it by keeping whichever of 560 local disturbances lowered it, and relaxed its atoms and its period at a fixed area. It is one model of many possible local structures.", "method": "Plane-wave PAW DFT in our DFT code, with waves that fade out about a cutoff of 510 eV and end at 561, the one k-point (¼, ¼, ¼) and 0.01 eV of Gaussian smearing. The meta-GGA r²SCAN and the screened hybrid HSE06 each relaxed all the atoms, at a fixed lattice. The learned potential PET-MAD, which knows no charge, relaxed 40 starts near this site and proposed 14 forms. Rough neutral single points, and then the relaxed states' orbitals, suggested which charges could be stable with the Fermi level between about -0.1 and 4.1 eV on HSE06's scale below. No charge past ±4 was tried, nor past ±2 in a cell that differs from the clean one only by an O atom or an added H. r²SCAN relaxed the likeliest forms, and some that were built by rule, with the charge +3, +2, +1, 0 or −1. In each charge that it held, it also relaxed any new form among the lowest two that another learned potential found from those forms and 32 or more distortions. That search had two rounds, whose starts and forms are counted together, repeats included. The second had more and other distortions, and handed up to twice as many forms to r²SCAN. HSE06 relaxed the lowest of them and further starts, with the charge +3, +2, +1, 0 or −1. Each charge's lowest state was then solved again, in every functional, with a free spin and a search for lower electronic states. A charge counts only if it stays at the defect. Its periodic images are removed by this study's own solution of Komsa and Pasquarello's model, with a Gaussian charge and a fitted dipole between layers of calculated permittivity, lined up at the far atoms. As a check, HSE06 relaxed each state again in a cell of twice the area, without that search. A layer's band edges are calculated apart, in the same functional on a k-mesh, and lined up by the potential at its inner atoms. They are the bulk material's, and lack a thin layer's confinement, though a monolayer's are those of the lone sheet. A crystal's have r²SCAN's shift from spin–orbit coupling, which nothing else has, and a glass's lie in the tails of its bands. No energy has vibrations or temperature.", "known_errors": "Against 10 measured levels of dangling bonds at Si and SiC under SiO₂, HSE06 was 0.58 eV off on average (28% of the gap). That failed our check, as it did no better between like cases than predicting no change. On Si its +1/0 levels were on average 0.31 eV too low (28%), and its 0/−1 levels 0.13 eV too high (12%). On SiC those of a C adatom over a second-layer C, which may not be the measured centre, were 2.01 eV too high (62%). Against 46 measured levels of main-group defects in bulk crystals, placed in the middle of such stacks' channels, HSE06 gave a value for 43, and was 0.13 eV off on average (7% of the gap). That missed our marks, but beat predicting no change between like cases. Against 24 measured levels of transition metals placed likewise, HSE06 was 0.18 eV off on average (13% of the gap). That passed our check. Against 9 measured levels in insulators, which are less surely assigned, HSE06 gave a value for 7, and was 0.54 eV off on average (8% of the insulator's calculated gap), mostly too low. That missed our marks, but beat predicting no change between like cases. Against 36 measured valence offsets at insulators, HSE06 was 0.73 eV off on average (36% of their size), mostly too low. That missed our marks, but beat predicting no change between like cases. HSE06's isotropic hyperfine couplings were a median of 22% from 9 measured ones. That missed our marks, but beat predicting no change between like cases. A 4×4 k-mesh moved r²SCAN's formation energies of seven defects by up to 0.03 eV (about 1%) in a stack on Si that is 12 Å wide, and a Si vacancy's by 0.18 eV (about 5%) in one of 11 Å. The search for forms had one round unless the method says two, and it can miss a lower one, above all in a glass. After one round, a harder search put some charge over 0.1 eV lower in r²SCAN in 18 of 70 random defects, by 0.55 eV on average (19% of those formation energies) and up to 1.3. After two, a third round did so in 8 of 50 others, by 0.47 eV on average (23% of those formation energies) and up to 1.0. A state with fewer than two unpaired electrons had our DFT code's light search for lower electronic states, and its standard one lowered none of 180 such states. In 139 defects, VASP's r²SCAN levels on the same structures differed by 0.02 eV on average (0.8% of the first layer's HSE06 gap).", "notes": ["In HSE06's charge +2 and +1 the stack's own anions have bonded to each other (O125–O185 and O213–O258), which takes two holes. A level that makes such a bond may be the stack's own, and the search reaches it beside only some defects.", "In HSE06's charge +3 the atoms that have moved or rebonded reach nearly or right across the cell, so that form may need its own periodic images. A cell of twice the area gave no check of it.", "In a cell of twice the area, charge 0 didn't stay at the defect or gave no result, so it may be bound only by the small cell.", "The defect may have further levels in its own layer's wider gap, since a charge whose orbital lies in the bands of amorphous InGaZn₄O₇ can't be kept on it here.", "A level within about 1 eV of an edge of amorphous HfO₂ may be that of a carrier which the glass traps by itself, beside the defect.", "In HSE06 the valence band of amorphous HfO₂ reaches into the gap of amorphous InGaZn₄O₇, to 0.15 eV, so a level or a Fermi level under that lies in that band.", "At a level outside the gap of amorphous InGaZn₄O₇, one of the two charges would in time give its carrier to those bands. It stays at the defect here, since this thin cell's gap is wider or its own atoms hold it."], "conventions": "Edges, levels and orbitals count from each functional's own valence edge of amorphous InGaZn₄O₇, where that layer comes nearest to the defect. A formation energy has the Fermi level there, and exchanges atoms with α-Ga and hcp Hf. A solid element has its r²SCAN structure, a dense k-mesh, and no spin unless it's Cr, Mn, Fe, Co or Ni. A hybrid's energy for a metal is a doubtful zero, as the program often warned there of an unstable state, and its search lowered Co and Ni by 0.1 to 0.3 eV an atom. Atoms keep their numbers in the clean stack. The near atoms' places count from the defect's centre, with z across the layers. Each is at its periodic image nearest that, so a bond may cross the cell's edge. An IAO charge is an atom's charge in our DFT code's intrinsic atomic orbitals. A distortion includes any shift of whole layers against each other, which so small a cell can exaggerate.", "the_site_in_the_clean_stack_in_HSE06": {"atoms": [{"atom": "Hf156", "bonds_angstrom": ["O 1.962", "O 2.061", "O 2.067", "O 2.075", "O 2.076", "O 2.159"], "iao_charge": 1.5}]}, "band_edges_eV": {"HSE06": {"amorphous InGaZn₄O₇": {"valence": 0.0, "conduction": 2.47}, "amorphous HfO₂": {"valence": 0.15, "conduction": 5.71}}, "HISS": {"amorphous InGaZn₄O₇": {"valence": 0.0, "conduction": 3.4}, "amorphous HfO₂": {"valence": 0.14, "conduction": 6.5}}, "TASK": {"amorphous InGaZn₄O₇": {"valence": 0.0, "conduction": 2.25}, "amorphous HfO₂": {"valence": -0.04, "conduction": 5.27}}, "r²SCAN": {"amorphous InGaZn₄O₇": {"valence": 0.0, "conduction": 1.32}, "amorphous HfO₂": {"valence": 0.02, "conduction": 4.46}}}, "lowest held charges as the Fermi level rises through the gap of amorphous InGaZn₄O₇": {"HSE06": ["+2", "+1", "−1"], "HISS": ["+3", "+2", "+1", "−1"], "TASK": ["+1", "−1"], "r²SCAN": ["+1", "−1"]}, "charge_transition_levels": [{"charges": "+3/+2", "eV": {"HSE06": -0.02, "HISS": 0.33, "TASK": -1.13}, "against amorphous InGaZn₄O₇": {"under the valence edge": ["HSE06", "TASK"], "in the gap": ["HISS"]}, "in_HSE06": {"both_charges_can_be_the_lowest": true, "note": "The two charges differ in their bonds, so the distortion and any relaxation energy include that rebonding, which may have a barrier.", "from the edges of amorphous InGaZn₄O₇, eV": {"over_valence": -0.02, "under_conduction": 2.5}, "from the edges of amorphous HfO₂, eV": {"over_valence": -0.17, "under_conduction": 5.73}}}, {"charges": "+2/+1", "eV": {"HSE06": 0.07, "HISS": 0.46, "TASK": -0.94, "r²SCAN": -0.83}, "against amorphous InGaZn₄O₇": {"in the gap": ["HSE06", "HISS"], "under the valence edge": ["TASK", "r²SCAN"]}, "in_HSE06": {"both_charges_can_be_the_lowest": true, "mass_weighted_distortion_angstrom_root_u": 23.0, "note": "The two charges differ in their bonds, so the distortion and any relaxation energy include that rebonding, which may have a barrier.", "from the edges of amorphous InGaZn₄O₇, eV": {"over_valence": 0.07, "under_conduction": 2.4}, "from the edges of amorphous HfO₂, eV": {"over_valence": -0.08, "under_conduction": 5.63}, "at the fixed atoms of charge +2": {"vertical_level_eV": 2.97, "relaxation_energy_eV": 2.9}, "eV in a cell of twice the area": 0.14}}, {"charges": "+1/0", "eV": {"HSE06": 2.21, "HISS": 2.7, "TASK": 1.02, "r²SCAN": 1.08}, "against amorphous InGaZn₄O₇": {"in the gap": ["HSE06", "HISS", "TASK", "r²SCAN"]}, "in_HSE06": {"both_charges_can_be_the_lowest": false, "note": "The two charges differ in their bonds, so the distortion and any relaxation energy include that rebonding, which may have a barrier.", "from the edges of amorphous InGaZn₄O₇, eV": {"over_valence": 2.21, "under_conduction": 0.26}, "from the edges of amorphous HfO₂, eV": {"over_valence": 2.06, "under_conduction": 3.5}}}, {"charges": "+1/−1", "eV": {"HSE06": 1.76, "HISS": 2.26, "TASK": 0.66, "r²SCAN": 0.79}, "against amorphous InGaZn₄O₇": {"in the gap": ["HSE06", "HISS", "TASK", "r²SCAN"]}, "in_HSE06": {"both_charges_can_be_the_lowest": true, "mass_weighted_distortion_angstrom_root_u": 11.9, "note": "The two charges differ in their bonds, so the distortion and any relaxation energy include that rebonding, which may have a barrier.", "note_on_the_distortion": "Its largest move is O210's, about 5 Å from the defect, and may be a rearrangement of the stack's own. The atoms within 5 Å of the defect give 7.6 Å√u.", "from the edges of amorphous InGaZn₄O₇, eV": {"over_valence": 1.76, "under_conduction": 0.71}, "from the edges of amorphous HfO₂, eV": {"over_valence": 1.61, "under_conduction": 3.95}, "eV in a cell of twice the area": 1.71}}, {"charges": "0/−1", "eV": {"HSE06": 1.31, "HISS": 1.82, "TASK": 0.29, "r²SCAN": 0.5}, "against amorphous InGaZn₄O₇": {"in the gap": ["HSE06", "HISS", "TASK", "r²SCAN"]}, "in_HSE06": {"both_charges_can_be_the_lowest": false, "mass_weighted_distortion_angstrom_root_u": 7.4, "note": "The two charges differ in their bonds, so the distortion and any relaxation energy include that rebonding, which may have a barrier.", "note_on_the_distortion": "Its largest move is O210's, about 6 Å from the defect, and may be a rearrangement of the stack's own. The atoms within 5 Å of the defect give 3.0 Å√u.", "from the edges of amorphous InGaZn₄O₇, eV": {"over_valence": 1.31, "under_conduction": 1.16}, "from the edges of amorphous HfO₂, eV": {"over_valence": 1.16, "under_conduction": 4.39}, "at the fixed atoms of charge 0": {"vertical_level_eV": 3.05, "relaxation_energy_eV": 1.74}}}], "U = E(q+1) + E(q−1) − 2E(q), in eV, by q": {"+2": {"HSE06": 0.1, "HISS": 0.13, "TASK": 0.2}, "+1": {"HSE06": 2.14, "HISS": 2.24, "TASK": 1.96, "r²SCAN": 1.9}, "0": {"HSE06": -0.9, "HISS": -0.88, "TASK": -0.73, "r²SCAN": -0.58}}, "charge_states": [{"charge": "+3", "formation_energy_eV": {"HSE06": 4.82, "HISS": 3.94}, "in_HSE06": {"net_spin_moment_mu_B": 0, "atoms": [{"atom": "Ga264", "bonds_angstrom": {"O232": 1.904, "O258": 1.926, "O205": 1.933, "O112": 1.936, "O228": 1.999}, "iao_charge": 1.07}, {"atom": "O75", "bonds_angstrom": {"Hf163": 2.053, "Hf171": 2.066, "Hf159": 2.165}, "bond_angles_degrees": [106.1, 107.0, 120.0], "iao_charge": -0.77, "iao_charge_in_the_clean_stack": -0.8}, {"atom": "Hf165", "bonds_angstrom": {"O119": 1.998, "O112": 2.032, "O227": 2.066, "O96": 2.071, "O114": 2.112, "O82": 2.281}, "iao_charge": 1.53, "iao_charge_in_the_clean_stack": 1.54}, {"atom": "O125", "bonds_angstrom": {"O185": 1.404, "O199": 1.458, "Hf176": 2.322}, "bond_angles_degrees": [65.3, 117.1, 119.0], "iao_charge": -0.02, "iao_charge_in_the_clean_stack": -0.75}, {"atom": "Hf154", "bonds_angstrom": {"O81": 2.039, "O254": 2.07, "O228": 2.071, "O218": 2.074, "O250": 2.157, "O185": 2.287}, "iao_charge": 1.62, "iao_charge_in_the_clean_stack": 1.61}, {"atom": "O131", "bonds_angstrom": {"Ga6": 1.869, "Hf168": 2.104, "Hf175": 2.373}, "bond_angles_degrees": [114.4, 115.5, 122.0], "iao_charge": -0.82, "iao_charge_in_the_clean_stack": -0.83}, {"atom": "Hf162", "bonds_angstrom": {"O256": 1.981, "O254": 2.021, "O136": 2.022, "O217": 2.041, "O127": 2.077}, "iao_charge": 1.48, "iao_charge_in_the_clean_stack": 1.48}, {"atom": "Hf150", "bonds_angstrom": {"O195": 1.991, "O191": 2.018, "O80": 2.09, "O245": 2.093, "O239": 2.23, "O196": 2.444, "O243": 2.722}, "iao_charge": 1.57, "iao_charge_in_the_clean_stack": 1.57}], "new_bonds_angstrom": {"O82–Hf176": 2.31, "O112–Ga264": 1.94, "O125–O185": 1.4, "O125–O199": 1.46, "O131–Hf175": 2.37, "Hf150–O243": 2.72, "Hf154–O250": 2.16, "Hf176–O239": 2.28, "Hf181–O237": 2.48, "O205–Ga264": 1.93, "O228–Ga264": 2.0, "O232–Ga264": 1.9, "O258–Ga264": 1.93}, "broken_bonds_angstrom": {"O75–Hf165": 3.01, "O125–Hf154": 2.89, "O131–Hf162": 3.05, "Hf150–O234": 3.33, "Hf164–O233": 2.96, "Hf168–O218": 3.22, "Hf176–O185": 3.24, "Hf181–O251": 3.04, "Hf182–O199": 2.84}, "largest_move_of_a_host_atom_angstrom": {"within 5 Å": 1.19, "beyond": 0.57}, "included_correction_for_periodic_images_eV": 0.0, "near_atoms_angstrom": {"Ga264": [0.03, 0.34, 0.16], "O112": [0.39, -1.3, 1.13], "O258": [-1.75, -0.36, -0.12], "O232": [1.74, 0.76, 0.88], "O228": [0.55, 1.49, -1.38], "O205": [-0.94, 1.92, 0.7], "O125": [0.31, -1.72, -2.58], "Hf178": [-2.7, 0.95, 1.24], "Hf166": [2.18, -0.73, 2.18], "O218": [3.03, 0.24, -1.51], "Hf163": [-0.21, 3.39, -0.5], "Hf154": [1.68, 0.8, -2.98], "Hf157": [2.85, 2.07, -0.23], "Hf165": [0.37, -3.33, 1.14], "O237": [-2.6, -1.16, 2.24], "O213": [-2.48, 0.79, -2.56], "O82": [-1.44, -3.41, -0.25], "O96": [1.36, -3.56, -0.67], "O199": [-0.93, -2.28, -3.12], "O114": [2.35, -2.79, 1.61], "O185": [1.32, -1.4, -3.5], "Hf176": [-0.07, -3.94, -2.04], "O250": [2.65, 2.65, -2.46], "O119": [-0.87, -3.57, 2.69], "O196": [-2.06, 3.81, -1.46], "O81": [0.5, 0.92, -4.64], "O75": [-0.93, 5.01, 0.53], "O239": [0.37, 4.83, -2.09], "O254": [3.4, 0.7, -4.13], "O227": [1.35, -4.93, 2.0], "Hf171": [-1.44, 4.83, 2.52], "O195": [-2.75, 3.27, -3.84], "O80": [-1.8, -4.88, -2.5], "O245": [0.62, 3.76, -4.41], "Hf150": [-1.19, 4.48, -3.64], "Hf159": [-2.71, -5.35, -0.53], "Hf168": [4.48, 2.35, -3.46], "O136": [-5.15, -0.95, -3.7], "O256": [4.0, -2.54, -4.35], "Hf162": [4.41, -0.75, -5.1], "O217": [2.75, -1.23, -6.18], "O243": [-1.51, 3.34, -6.09], "Hf175": [-3.49, 2.76, -5.69], "O191": [-1.16, -5.15, -5.13], "O131": [5.23, 2.17, -5.41], "Ga6": [3.96, 2.47, -6.75], "O127": [-5.14, -0.95, -6.58]}}}, {"charge": "+2", "formation_energy_eV": {"HSE06": 4.8, "HISS": 4.28, "r²SCAN": 6.81}, "in_HSE06": {"net_spin_moment_mu_B": 1, "atoms": [{"atom": "Ga264", "bonds_angstrom": {"O205": 1.914, "O232": 1.923, "O112": 1.931, "O258": 1.953, "O228": 1.971}, "iao_charge": 1.06}, {"atom": "O125", "bonds_angstrom": {"O185": 1.304, "Hf154": 2.326, "Hf176": 2.392}, "bond_angles_degrees": [70.0, 112.9, 172.2], "iao_charge": -0.19, "iao_charge_in_the_clean_stack": -0.75}, {"atom": "O185", "bonds_angstrom": {"O125": 1.304, "Hf154": 2.244, "Hf169": 2.398}, "bond_angles_degrees": [76.9, 130.1, 149.5], "iao_charge": -0.2, "iao_charge_in_the_clean_stack": -0.77}, {"atom": "Ga9", "bonds_angstrom": {"O92": 1.827, "O122": 1.835, "O91": 1.854, "O83": 1.864}, "bond_angles_degrees": [97.9, 102.2, 102.7, 109.8, 115.0, 124.7], "iao_charge": 0.98, "iao_charge_in_the_clean_stack": 0.96}, {"atom": "O241", "bonds_angstrom": {"Hf169": 2.055, "Zn32": 2.061, "Hf167": 2.079}, "bond_angles_degrees": [97.3, 117.3, 137.8], "iao_charge": -0.91, "iao_charge_in_the_clean_stack": -0.92}, {"atom": "O131", "bonds_angstrom": {"Ga6": 1.865, "Hf168": 2.109, "Hf175": 2.367}, "bond_angles_degrees": [114.7, 115.0, 124.9], "iao_charge": -0.82, "iao_charge_in_the_clean_stack": -0.83}, {"atom": "Hf162", "bonds_angstrom": {"O256": 1.996, "O136": 1.997, "O254": 2.017, "O217": 2.053, "O127": 2.074}, "iao_charge": 1.48, "iao_charge_in_the_clean_stack": 1.48}, {"atom": "Hf150", "bonds_angstrom": {"O195": 2.002, "O191": 2.037, "O80": 2.068, "O239": 2.106, "O245": 2.118, "O196": 2.564, "O243": 2.829}, "iao_charge": 1.58, "iao_charge_in_the_clean_stack": 1.57}], "new_bonds_angstrom": {"O82–Hf176": 2.24, "O112–Ga264": 1.93, "O125–O185": 1.3, "O131–Hf175": 2.37, "Hf154–O250": 2.12, "Hf181–O237": 2.54, "O205–Ga264": 1.91, "O228–Ga264": 1.97, "O232–Ga264": 1.92, "O258–Ga264": 1.95}, "broken_bonds_angstrom": {"Ga9–O241": 2.67, "O131–Hf162": 3.11, "Hf150–O234": 3.15, "Hf168–O218": 3.15, "Hf176–O185": 3.14, "Hf181–O251": 2.99}, "largest_move_of_a_host_atom_angstrom": {"within 5 Å": 1.03, "beyond": 0.64}, "hirshfeld_spins": {"O125": 0.48, "O185": 0.44}, "hyperfine_couplings_MHz": [{"atom": "O125", "isotope": "O-17", "isotropic": -51.2, "principal_values": [-235.0, 38.3, 43.1]}, {"atom": "O185", "isotope": "O-17", "isotropic": -48.8, "principal_values": [-219.4, 34.1, 38.8]}, {"atom": "O199", "isotope": "O-17", "isotropic": -7.0, "principal_values": [-15.8, -2.7, -2.6]}, {"atom": "O256", "isotope": "O-17", "isotropic": -2.5, "principal_values": [-7.1, -0.2, -0.1]}], "included_correction_for_periodic_images_eV": -0.01, "near_atoms_angstrom": {"Ga264": [0.04, 0.32, 0.18], "O112": [0.38, -1.31, 1.15], "O258": [-1.75, -0.4, -0.14], "O228": [0.59, 1.47, -1.32], "O232": [1.78, 0.73, 0.88], "O205": [-0.93, 1.87, 0.74], "O125": [0.88, -1.29, -2.5], "Hf178": [-2.69, 0.92, 1.25], "Hf166": [2.19, -0.76, 2.17], "Hf163": [-0.19, 3.37, -0.49], "Hf154": [1.72, 0.84, -2.94], "Hf157": [2.89, 2.05, -0.22], "Hf165": [0.37, -3.36, 1.08], "O213": [-2.45, 0.77, -2.54], "O237": [-2.57, -1.15, 2.27], "O82": [-1.47, -3.33, -0.28], "Hf176": [-0.27, -3.36, -2.16], "O185": [1.73, -1.34, -3.49], "O196": [-2.08, 3.83, -1.38], "O239": [0.45, 4.36, -2.16], "O254": [3.43, 0.77, -4.18], "O80": [-1.56, -4.87, -2.41], "O195": [-2.62, 3.29, -3.82], "Hf150": [-1.06, 4.53, -3.62], "Zn32": [-0.24, -0.58, -5.95], "O245": [0.71, 3.87, -4.59], "Hf168": [4.53, 2.36, -3.42], "O241": [0.18, -2.57, -5.64], "Hf167": [-1.75, -3.17, -5.13], "Hf169": [2.11, -3.06, -5.12], "O136": [-5.15, -0.93, -3.76], "O256": [4.0, -2.55, -4.37], "Hf162": [4.39, -0.74, -5.11], "O217": [2.75, -1.28, -6.21], "O243": [-1.49, 3.3, -6.14], "Hf175": [-3.44, 2.76, -5.64], "O191": [-1.18, -5.12, -5.15], "O131": [5.27, 2.23, -5.4], "O92": [0.38, -1.14, -7.96], "Ga6": [3.98, 2.44, -6.73], "O91": [2.12, -3.79, -7.19], "O127": [-5.19, -0.93, -6.61], "Ga9": [0.85, -2.89, -8.2], "O122": [-0.64, -3.88, -8.63], "O83": [1.78, -2.86, -9.82]}}, "change of HSE06's formation energy in a cell of twice the area, eV": 0.05}, {"charge": "+1", "formation_energy_eV": {"HSE06": 4.87, "HISS": 4.74, "r²SCAN": 5.98}, "in_HSE06": {"net_spin_moment_mu_B": 0, "atoms": [{"atom": "Ga264", "bonds_angstrom": {"O125": 1.837, "O205": 1.894, "O232": 1.913, "O112": 1.971, "O228": 2.146}, "iao_charge": 1.03}, {"atom": "Zn37", "bonds_angstrom": {"O117": 1.976, "O137": 1.985, "O127": 2.023, "O220": 2.024}, "bond_angles_degrees": [101.4, 103.8, 104.1, 111.0, 113.2, 121.6], "iao_charge": 1.48, "iao_charge_in_the_clean_stack": 1.5}, {"atom": "O210", "bonds_angstrom": {"Hf175": 2.032, "Hf182": 2.059, "Hf158": 2.203}, "bond_angles_degrees": [101.9, 107.7, 150.4], "iao_charge": -0.77, "iao_charge_in_the_clean_stack": -0.84}, {"atom": "O135", "bonds_angstrom": {"Hf146": 2.076, "Hf149": 2.12, "Hf164": 2.136}, "bond_angles_degrees": [102.3, 107.6, 138.0], "iao_charge": -0.78, "iao_charge_in_the_clean_stack": -0.82}, {"atom": "Hf166", "bonds_angstrom": {"O232": 1.99, "O211": 2.086, "O207": 2.1, "O112": 2.107, "O114": 2.136, "O214": 2.206}, "iao_charge": 1.59, "iao_charge_in_the_clean_stack": 1.56}], "new_bonds_angstrom": {"O112–Ga264": 1.97, "O125–Ga264": 1.84, "Hf158–O210": 2.2, "O205–Ga264": 1.89, "O213–O258": 1.45, "O228–Ga264": 2.15, "O232–Ga264": 1.91}, "broken_bonds_angstrom": {"Zn37–O210": 3.32, "O135–Hf166": 2.87}, "largest_move_of_a_host_atom_angstrom": {"within 5 Å": 0.75, "beyond": 0.98}, "included_correction_for_periodic_images_eV": -0.04, "near_atoms_angstrom": {"Ga264": [0.18, 0.19, -0.1], "O112": [0.21, -1.26, 1.23], "O125": [0.45, -0.89, -1.56], "O205": [-0.91, 1.62, 0.49], "O232": [1.85, 0.65, 0.7], "O258": [-2.11, -0.37, -0.73], "O228": [0.81, 1.71, -1.47], "Hf166": [1.99, -0.66, 2.19], "Hf178": [-2.7, 0.8, 1.13], "O213": [-2.35, 0.39, -1.94], "Hf154": [1.49, 0.29, -2.9], "Hf163": [-0.13, 3.33, -0.55], "O237": [-2.51, -1.12, 2.12], "Hf165": [0.33, -3.31, 1.03], "O82": [-1.57, -3.19, -0.05], "Hf157": [2.9, 2.19, -0.24], "Hf176": [0.11, -2.81, -2.38], "O114": [2.32, -2.66, 1.53], "O207": [1.32, 0.77, 3.58], "O135": [4.19, -1.44, 0.53], "Hf149": [3.31, -3.16, -0.33], "O214": [1.53, -1.98, 3.9], "Hf158": [-3.41, 2.45, -2.21], "O211": [3.84, 0.03, 2.85], "Hf182": [-3.17, -0.67, -3.64], "Hf164": [5.03, -0.27, -1.06], "O210": [-3.23, 1.33, -4.1], "Hf146": [5.45, -0.98, 2.12], "O117": [-2.33, -0.92, -5.6], "Hf175": [-3.21, 2.83, -5.48], "Zn37": [-3.35, -0.12, -7.09], "O220": [-3.35, 1.88, -7.42], "O127": [-5.19, -0.87, -6.76], "O137": [-2.7, -1.1, -8.69]}}, "change of HSE06's formation energy in a cell of twice the area, eV": 0.11, "higher_forms_without_the_electronic_search": {"r²SCAN": [{"eV_higher": 1.06, "net_spin_moment_mu_B": 0, "new_bonds_angstrom": {"O112–Ga264": 1.94, "O125–Ga264": 1.82, "Hf158–O210": 2.3, "Hf158–O258": 2.19, "Hf163–O213": 2.79, "Hf182–O258": 2.15, "O205–Ga264": 1.86, "O213–O258": 1.48, "O228–Ga264": 2.17, "O232–Ga264": 1.88}, "broken_bonds_angstrom": {"Zn37–O210": 3.17, "O135–Hf166": 3.12, "Hf150–O196": 2.83, "Hf178–O258": 3.23, "Hf181–O258": 3.38, "Hf182–O213": 3.0}}, {"eV_higher": 1.12, "net_spin_moment_mu_B": 0, "new_bonds_angstrom": {"O82–Hf176": 2.45, "O112–Ga264": 1.85, "O125–O228": 1.49, "O125–Ga264": 1.87, "O205–Ga264": 1.9, "O232–Ga264": 1.95, "O258–Ga264": 1.97}, "broken_bonds_angstrom": {"O125–Hf176": 3.56}}, {"eV_higher": 1.29, "net_spin_moment_mu_B": 0, "new_bonds_angstrom": {"O82–Hf176": 2.28, "O112–Ga264": 1.93, "O125–O185": 1.5, "O131–Hf175": 2.49, "Hf154–O250": 2.45, "O205–Ga264": 1.93, "O228–Ga264": 1.95, "O232–Ga264": 1.95, "O258–Ga264": 1.97}, "broken_bonds_angstrom": {"Ga9–O241": 2.64, "O131–Hf162": 2.85, "Hf176–O185": 2.98, "Hf181–O251": 2.87}}, {"eV_higher": 1.66, "net_spin_moment_mu_B": 0, "new_bonds_angstrom": {"O112–Ga264": 1.88, "O125–Ga264": 1.82, "O205–O228": 1.51, "O228–Ga264": 2.02, "O232–Ga264": 1.95, "O258–Ga264": 1.9}, "broken_bonds_angstrom": {"Hf154–O228": 3.52, "Hf157–O228": 3.35, "Hf181–O251": 2.91}}]}}, {"charge": "0", "formation_energy_eV": {"HSE06": 7.08, "HISS": 7.44, "r²SCAN": 7.06}, "in_HSE06": {"net_spin_moment_mu_B": 1, "atoms": [{"atom": "Ga264", "bonds_angstrom": {"O125": 1.842, "O205": 1.929, "O112": 1.931, "O232": 1.99, "O258": 2.028}, "iao_charge": 1.04}, {"atom": "O213", "bonds_angstrom": {"Hf182": 2.101, "Hf158": 2.134}, "bond_angles_degrees": [109.3], "iao_charge": -0.48, "iao_charge_in_the_clean_stack": -0.74}, {"atom": "Zn37", "bonds_angstrom": {"O117": 1.97, "O137": 1.996, "O127": 2.022, "O220": 2.029}, "bond_angles_degrees": [100.8, 102.8, 104.1, 109.8, 113.8, 123.4], "iao_charge": 1.49, "iao_charge_in_the_clean_stack": 1.5}, {"atom": "O210", "bonds_angstrom": {"Hf175": 1.994, "Hf182": 2.078, "Hf158": 2.313}, "bond_angles_degrees": [100.2, 103.7, 154.3], "iao_charge": -0.73, "iao_charge_in_the_clean_stack": -0.84}, {"atom": "O70", "bonds_angstrom": {"Hf177": 2.023, "Hf151": 2.146, "Hf157": 2.33}, "bond_angles_degrees": [101.0, 104.4, 144.3], "iao_charge": -0.81, "iao_charge_in_the_clean_stack": -0.83}, {"atom": "Hf153", "bonds_angstrom": {"O115": 2.031, "O194": 2.038, "O184": 2.045, "O69": 2.046, "O224": 2.2, "O200": 2.241}, "iao_charge": 1.52, "iao_charge_in_the_clean_stack": 1.52}], "new_bonds_angstrom": {"O112–Ga264": 1.93, "O125–Ga264": 1.84, "Hf158–O210": 2.31, "O205–Ga264": 1.93, "O232–Ga264": 1.99, "O258–Ga264": 2.03}, "broken_bonds_angstrom": {"Zn37–O210": 3.18, "O70–Hf153": 2.87}, "largest_move_of_a_host_atom_angstrom": {"within 5 Å": 0.3, "beyond": 0.83}, "hirshfeld_spins": {"O213": 0.73, "O210": 0.15}, "hyperfine_couplings_MHz": [{"atom": "O213", "isotope": "O-17", "isotropic": -51.8, "principal_values": [-295.5, 68.9, 71.1]}, {"atom": "O210", "isotope": "O-17", "isotropic": -43.3, "principal_values": [-98.4, -16.0, -15.4]}, {"atom": "O258", "isotope": "O-17", "isotropic": -26.4, "principal_values": [-55.5, -11.9, -11.7]}, {"atom": "Hf175", "isotope": "Hf-177", "isotropic": 8.0, "principal_values": [6.8, 7.0, 10.4]}], "included_correction_for_periodic_images_eV": -0.02, "near_atoms_angstrom": {"Ga264": [0.0, 0.0, 0.0], "O125": [0.46, -0.88, -1.55], "O205": [-0.86, 1.65, 0.52], "O112": [0.28, -1.38, 1.32], "O232": [1.78, 0.6, 0.65], "O258": [-1.93, -0.57, -0.23], "O228": [0.86, 1.8, -1.54], "Hf178": [-2.65, 0.8, 1.14], "Hf166": [2.16, -0.74, 2.07], "Hf154": [1.48, 0.34, -2.86], "O213": [-2.2, 0.74, -2.39], "Hf163": [-0.13, 3.3, -0.56], "Hf165": [0.34, -3.4, 1.06], "Hf157": [2.88, 2.18, -0.2], "O82": [-1.59, -3.29, 0.04], "O237": [-2.6, -1.15, 2.31], "Hf176": [0.15, -2.79, -2.4], "O194": [-3.56, 2.12, -0.21], "O70": [3.28, 2.57, 2.06], "Hf158": [-3.4, 2.5, -2.25], "Hf182": [-3.12, -0.63, -3.68], "O184": [4.7, 1.31, 0.26], "O224": [-4.41, 1.32, 2.25], "Hf177": [2.19, 4.24, 2.36], "Hf151": [3.4, 1.65, 3.99], "O210": [-3.34, 1.35, -4.26], "O115": [4.37, 3.84, -0.09], "Hf153": [-5.12, 2.87, 0.87], "O117": [-2.3, -0.93, -5.63], "O200": [-4.33, 4.81, 0.08], "O69": [-5.03, 4.06, 2.53], "Hf175": [-3.21, 2.88, -5.54], "Zn37": [-3.34, -0.1, -7.09], "O220": [-3.34, 1.89, -7.47], "O127": [-5.17, -0.87, -6.73], "O137": [-2.7, -1.09, -8.7]}}, "higher_forms_without_the_electronic_search": {"HSE06": [{"eV_higher": 0.14, "net_spin_moment_mu_B": 1, "new_bonds_angstrom": {"O112–Ga264": 1.93, "O125–Ga264": 1.84, "O205–Ga264": 1.93, "O232–Ga264": 2.01, "O258–Ga264": 1.99}}], "r²SCAN": [{"eV_higher": 0.1, "net_spin_moment_mu_B": 1, "new_bonds_angstrom": {"O112–Ga264": 1.93, "O125–Ga264": 1.85, "O205–Ga264": 1.94, "O232–Ga264": 2.02, "O258–Ga264": 1.99}}, {"eV_higher": 0.46, "net_spin_moment_mu_B": 1, "new_bonds_angstrom": {"O94–Hf153": 2.6, "O125–Ga264": 1.84, "O133–Hf144": 2.36, "Hf158–O210": 2.33, "O205–Ga264": 1.93, "O213–Ga264": 1.91, "O228–Ga264": 2.01, "O258–Ga264": 1.87}, "broken_bonds_angstrom": {"Zn37–O210": 3.08, "O70–Hf153": 3.21, "Hf144–O200": 3.07, "Hf157–O228": 2.88}}]}}, {"charge": "−1", "formation_energy_eV": {"HSE06": 8.39, "HISS": 9.26, "r²SCAN": 7.56}, "in_HSE06": {"net_spin_moment_mu_B": 0, "atoms": [{"atom": "Ga264", "bonds_angstrom": {"O125": 1.842, "O205": 1.936, "O112": 1.941, "O232": 2.001, "O258": 2.003}, "iao_charge": 1.05}], "new_bonds_angstrom": {"O112–Ga264": 1.94, "O125–Ga264": 1.84, "O205–Ga264": 1.94, "O232–Ga264": 2.0, "O258–Ga264": 2.0}, "largest_move_of_a_host_atom_angstrom": {"within 5 Å": 0.25, "beyond": 0.17}, "included_correction_for_periodic_images_eV": 0.05, "near_atoms_angstrom": {"Ga264": [0.0, -0.01, 0.01], "O125": [0.47, -0.9, -1.53], "O205": [-0.87, 1.64, 0.53], "O112": [0.31, -1.39, 1.33], "O232": [1.78, 0.6, 0.67], "O258": [-1.91, -0.62, -0.12], "O228": [0.84, 1.77, -1.53], "Hf178": [-2.65, 0.77, 1.18], "Hf166": [2.2, -0.75, 2.06], "Hf154": [1.47, 0.3, -2.87], "Hf163": [-0.12, 3.27, -0.55], "Hf165": [0.35, -3.4, 1.06], "Hf157": [2.88, 2.15, -0.23], "O213": [-2.38, 0.84, -2.58], "O82": [-1.54, -3.32, -0.04], "Hf176": [0.16, -2.82, -2.38], "O237": [-2.61, -1.14, 2.38]}}, "change of HSE06's formation energy in a cell of twice the area, eV": 0.01, "higher_forms_without_the_electronic_search": {"r²SCAN": [{"eV_higher": 0.5, "net_spin_moment_mu_B": 0, "new_bonds_angstrom": {"O125–Ga264": 1.84, "O205–Ga264": 1.95, "O213–Ga264": 1.97, "O228–Ga264": 1.97, "O258–Ga264": 1.86}, "broken_bonds_angstrom": {"O135–Hf166": 3.05, "Hf157–O228": 2.93}}]}}], "to_add_to_HSE06's_formation_energies_eV": {"with Hf from amorphous HfO₂ that is in equilibrium with the element O": -10.39}, "charges_tried_and_not_held": {"r²SCAN": {"+3": "a hole lay in the stack's own filled states, wholly or in part"}}, "agreement_of_the_functionals": {"formation_energies_of_one_sign": "5 of 5"}, "run_times": ["r²SCAN relaxation in our DFT code, 25 runs (263 atoms): 108 to 2,402 s each on 16 vCPUs (AMD EPYC, Intel Xeon).", "search of the defect's forms with the learned potential PET-MAD, 2 runs (263 atoms): 224 to 240 s each on 16 vCPUs (AMD EPYC).", "r²SCAN single point with a search for lower states in our DFT code, 5 runs (263 atoms): 173 to 683 s each on 32 vCPUs (AMD EPYC, Intel Xeon).", "r²SCAN rough single points on the proposed forms in our DFT code, 3 runs (263 atoms): 206 to 399 s each on 16 vCPUs (AMD EPYC, Intel Xeon).", "relaxations with a learned potential, and not DFT, 8 runs (263 atoms): 7 to 15 s each on one shared H100.", "HSE06 relaxation in our DFT code, 2 runs (263 to 526 atoms): 42 to 44 s each on one H200.", "HSE06 single point with a search for lower states in our DFT code, 7 runs (263 atoms): 1,097 to 3,492 s each on 32 vCPUs (AMD EPYC, Intel Xeon).", "HSE06 relaxation in our DFT code, 6 runs (263 atoms): 675 to 2,604 s each on 32 vCPUs (AMD EPYC, AMD EPYC 9755, Intel Xeon).", "HISS single point with a search for lower states in our DFT code, 6 runs (263 atoms): 1,165 to 2,895 s each on 32 vCPUs (AMD EPYC, Intel Xeon).", "TASK single point with a search for lower states in our DFT code, 6 runs (263 atoms): 174 to 391 s each on 32 vCPUs (AMD EPYC, Intel Xeon).", "HSE06 single point with a search for lower states in our DFT code (263 atoms): 159 s on one H100.", "HSE06 relaxation in our DFT code, 5 runs (526 atoms): 97 to 242 s each on one H100."]}